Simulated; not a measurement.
{"material": "amorphous Si₆₉B₃₁ oxynitride with 15% N", "nominal_atomic_percent": {"B": 11.41, "N": 9.48, "O": 53.71, "Si": 25.4}, "how_its_cells_were_made": "The learned potential PET-MAD-S 1.6 cooled 6 melts of about 100 atoms (starting temperature 4000 to 4400 K) at 110 to 120 K/ps, with its pressure corrected to DFT's, to 45% of their starting temperature, and then to 300 K in a few ps. VASP, in r²SCAN+rVV10 without spin, then relaxed each glass's atoms and volume at 0 K. Springs kept the hot anions from pairing. So fast a quench leaves more disorder than a real glass has, and the composition may really crystallise or unmix.", "caution": "Some of these results are doubtful; see the notes after them.", "cell": "Number 1 of 6. One cell's values scatter about the glass's.", "atoms_in_the_cell": {"B": 11, "N": 9, "O": 53, "Si": 25}, "structure": {"method": "A learned potential's quench, last relaxed in r²SCAN+rVV10 by our DFT code.", "cubic_cell_side_angstrom": 11.221, "positions_angstrom": {"B": [[9.97, 10.09, 10.21], [4.16, 4.69, 6.0], [7.75, 3.92, 2.71], [11.19, 4.28, 2.62], [10.01, 10.84, 1.48], [4.09, 10.34, 5.05], [6.51, 9.75, 1.34], [5.87, 4.87, 1.26], [9.96, 6.36, 2.22], [2.3, 8.05, 1.64], [0.87, 3.96, 8.26]], "N": [[4.81, 4.64, 4.67], [4.12, 10.73, 6.48], [10.14, 9.99, 2.71], [11.04, 3.13, 1.71], [5.68, 1.48, 7.55], [10.23, 9.92, 0.39], [10.29, 5.31, 2.85], [6.68, 4.9, 2.48], [8.82, 9.41, 9.52]], "O": [[3.18, 2.51, 4.39], [8.06, 0.61, 9.81], [1.8, 0.9, 5.84], [4.12, 3.48, 6.63], [4.49, 4.7, 1.36], [3.35, 11.04, 4.12], [2.81, 7.6, 0.45], [9.44, 4.27, 6.21], [0.95, 8.29, 1.75], [8.17, 9.03, 4.48], [6.72, 10.27, 6.29], [9.66, 7.47, 1.61], [2.64, 2.71, 1.29], [8.13, 3.61, 4.01], [1.7, 10.56, 7.77], [7.92, 1.44, 6.25], [8.29, 3.2, 1.68], [5.38, 9.16, 1.83], [8.39, 8.27, 7.06], [1.25, 4.11, 3.19], [7.25, 3.01, 9.57], [0.69, 6.71, 10.27], [2.2, 4.32, 8.43], [4.77, 9.27, 4.54], [5.09, 2.48, 0.08], [4.97, 2.54, 2.63], [3.56, 5.78, 6.63], [7.5, 10.14, 2.18], [4.8, 3.61, 9.08], [10.32, 1.8, 5.67], [9.36, 10.55, 6.23], [11.09, 4.55, 9.01], [10.93, 8.79, 7.95], [1.34, 1.3, 3.14], [6.66, 9.96, 11.21], [9.6, 0.88, 1.45], [9.57, 2.56, 10.72], [3.12, 6.77, 9.15], [9.69, 6.78, 8.78], [3.11, 8.25, 2.72], [1.71, 9.01, 9.76], [0.51, 3.16, 7.23], [10.92, 10.78, 9.5], [6.94, 3.78, 6.46], [7.29, 5.84, 4.95], [3.11, 1.53, 8.13], [1.03, 6.43, 7.67], [9.39, 2.36, 8.15], [5.77, 1.99, 4.9], [6.36, 4.77, 11.2], [8.59, 0.42, 4.0], [6.13, 10.29, 8.74], [5.4, 7.07, 3.44]], "Si": [[10.65, 8.8, 1.6], [0.73, 9.79, 8.73], [9.4, 8.33, 8.33], [2.39, 1.11, 4.36], [5.9, 3.48, 10.28], [8.02, 4.44, 5.42], [10.17, 2.93, 6.84], [4.21, 3.08, 1.31], [4.37, 2.54, 7.94], [6.55, 2.21, 6.29], [7.37, 10.35, 9.81], [9.61, 2.46, 1.1], [8.12, 9.49, 6.04], [5.65, 10.96, 7.31], [4.71, 2.96, 4.17], [6.0, 5.66, 3.91], [1.36, 2.7, 2.3], [2.7, 0.35, 7.07], [4.67, 8.46, 3.12], [9.13, 0.75, 5.48], [2.12, 7.52, 10.22], [11.18, 6.16, 8.92], [8.58, 10.15, 3.36], [8.59, 2.12, 9.53], [2.56, 5.84, 7.93]]}}, "density": {"method": "The volume that VASP's r²SCAN+rVV10 gave after the learned potential's quench.", "known_error": "It was 4% from the measured density (root mean square) in 45 oxide glasses and dense films.", "g_per_cm3": 2.11}, "thermal_conductivity": {"method": "Calculated by the harmonic theory of Allen and Feldman, in r²SCAN+rVV10 without spin, by our plane-wave PAW DFT code. That relaxed the cell's atoms again at its volume, to 0.003 eV/Å, and found its force constants by perturbation theory, at 500 eV and Γ. They were interpolated to 4×4×4 wavevectors, with the long-ranged forces of the Born charges. A mode's diffusivity sums its couplings to the others by the heat flux, and we gave that sum's delta function a Gaussian's standard deviation of 1.8 meV, which is four spacings of the lower half of the modes. The modes have Bose–Einstein statistics, and the structure is frozen at every temperature. Anharmonicity, the long free paths of sound waves, any electrons' heat and a film's interfaces are left out.", "known_error": "It usually reads low, and it failed its check on films. For about 55 bulk oxide glasses at room temperature, it gave a median 0.8 of the measured value, and 0.65 to 1.1 for eight in ten. About a quarter of those were measured as diffusivities, which we multiplied by our own heat capacities. For 19 oxide and nitride films the median was 0.8 too, but that range was 0.5 to 1.6, and it predicted the changes between one laboratory's films no better than assuming none. In–Zn and In–Ga–Zn oxides read 0.45 to 0.75, and no oxide of Hf or Zr could be checked. Other temperatures are nearly unchecked, and the cold values can be much lower still, as Si₃N₄'s was at 100 K.", "at_300_k_w_per_m_k": 0.709, "along_x_y_and_z_at_300_k_w_per_m_k": [0.67, 0.618, 0.84], "by_temperature_w_per_m_k": {"100 K": 0.334, "150 K": 0.471, "200 K": 0.572, "250 K": 0.649, "300 K": 0.709, "400 K": 0.796, "500 K": 0.854, "600 K": 0.892}}, "dielectric_response": {"method": "Perturbation theory in r²SCAN+rVV10 by our DFT code, on a shifted 2×2×2 mesh, with the ions' part from the harmonic modes at Γ. One soft mode can dominate that part in a cell.", "known_error": "These weren't themselves checked against measurements. In 356 oxide cells both constants were a median 2% above those of a method in VASP, whose static constant erred by about 25% against measured oxides. That one was 1.6 to 1.8 times too high for five of nine films with much La or Zr, and only 0.4 to 0.6 of the four highest measured constants, those of Nb₂O₅, SrTa₂O₆, LaLuO₃ and a bismuth borate.", "electronic_dielectric_constant": 2.24, "static_dielectric_constant": 3.86, "mean_born_charges_e": {"B": 2.07, "N": -1.84, "O": -1.6, "Si": 3.14}}, "notes_on_the_results": {"caution": ["In this cell, as last relaxed in r²SCAN+rVV10 by our DFT code, boron has only two neighbours within 2 Å at 1 of 11 sites. The learned potential's fast quench often leaves such atoms, which a real glass needn't have. In r²SCAN+rVV10, cells with them typically have a harmonic mode at 1,800 to 2,100 cm⁻¹, which cells without them lack."]}, "run_times": ["r²SCAN+rVV10 relaxation, perturbation theory with a field and Allen–Feldman sums in our DFT code (98 atoms): 443 s on 16 vCPUs (AMD EPYC)."]}